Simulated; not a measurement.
{"formula": "Sc5Bi4Se", "space_group": "I4/mmm", "property": "relaxed structure and formation energy", "method": {"name": "r²SCAN+rVV10", "program": "our DFT code", "known_error": "On compounds with a large volume per atom in our tests, it missed measured formation enthalpies by 0.06 eV per atom and volumes by 1.7% on average. Its competing phases and elements may have used any of our builds. Put on one zero, their energies agreed within 0.13 meV per atom in nine of ten, but about one magnetic run in fifty ended in another state."}, "notes": ["A learned potential took the relaxation's first steps, and DFT finished it. No distortion of lower symmetry was looked for, except any that an order of spins or orbitals brings, so the crystal may be unstable against one.", "The values with spin–orbit coupling rest on a further run, with no atom moved. All the others leave it out. In our tests on six compounds, our DFT code and VASP differed by 0.01 eV per atom on average in the coupling's effect on the formation energy.", "The hull is built from a list of measured and predicted phases of these elements, in the same method. Most of those were relaxed by a learned potential and then loosely by DFT, which in a few left the potential's cell as it was.", "In our tests the cohesive energies of 22 transition metals missed by 0.4 eV per atom on average, and a compound carries its elements' errors in proportion.", "Without spin–orbit coupling, which lowers free atoms of Tl, Pb, Bi and Po, the cohesive energy is too high.", "The states at the Fermi level are averaged over about 0.1 eV.", "A label such as Sc1 counts that element's sites, in the structure's order.", "The formation energy is relative to hcp Sc (ferromagnetic in r²SCAN+rVV10, unlike the real metal; the moments lower that metal by about 40 meV per Sc atom), rhombohedral Bi and trigonal Se.", "Our list of phases has no other structure of this formula, so none was compared."], "values": {"formation_energy_eV_per_atom": -1.024, "energy_above_hull_meV_per_atom": 40, "cohesive_energy_eV_per_atom": 4.42, "band_gap_eV": 0.0, "states_at_fermi_level_per_eV_per_atom": 0.28, "unenhanced_sommerfeld_coefficient_mJ_per_K2_per_mol_of_atoms": 0.66, "density_g_per_cm3": 7.42, "volume_Å3_per_atom": 25.5, "magnetic_order": "none", "formation_energy_with_spin_orbit_eV_per_atom": -1.009, "band_gap_with_spin_orbit_eV": 0.0, "states_at_fermi_level_with_spin_orbit_per_eV_per_atom": 0.31, "dimensions_of_bonding": 3, "is_polar": false, "nearest_neighbours_Å": {"Sc–Se": 2.72, "Sc–Bi": 2.91}, "neighbours": {"Sc1": "2 Bi at 2.91 Å and 4 Se at 2.95 Å", "Sc2": "6 Bi (4 at 2.95, 1 at 2.99 and 1 at 3.00 Å) [octahedron]", "Sc3": "1 Se at 2.72 Å and 5 Bi (4 at 2.95 and 1 at 3.06 Å)", "Bi1": "6 Sc (1 at 2.91, 4 at 2.95 and 1 at 3.00 Å) [octahedron, angles 86 to 94°]", "Bi2": "6 Sc (4 at 2.95, 1 at 2.99 and 1 at 3.06 Å) [octahedron]", "Se": "6 Sc (2 at 2.72 and 4 at 2.95 Å) [SeSc₆ octahedron]"}, "lowest_mixture_of_other_formulas": [{"formula": "ScBi", "space_group": "P6_3/mmc", "share_of_atoms": 0.8, "formation_energy_eV_per_atom": -0.864, "structure_is_from": "our own calculations"}, {"formula": "ScSe", "space_group": "P6_3/mmc", "share_of_atoms": 0.2, "formation_energy_eV_per_atom": -1.866, "structure_is_by_analogy": true}], "energy_above_that_mixture_meV_per_atom": 40}, "structure": {"cell": {"a": 4.167, "c": 29.367}, "sites": [["Sc", "2a", 0, 0, 0], ["Sc", "4e", 0, 0, 0.2014], ["Sc", "4e", 0, 0, 0.4073], ["Bi", "4e", 0, 0, 0.0992], ["Bi", "4e", 0, 0, 0.3031], ["Se", "2b", 0, 0, 0.5]], "relaxed_in": "r²SCAN+rVV10", "before_relaxation": {"source": "a calculated one from the Alexandria database", "space_group": "I4/mmm", "cell": {"a": 4.199, "c": 29.603}, "sites": [["Sc", "2a", 0, 0, 0], ["Sc", "4e", 0, 0, 0.2023], ["Sc", "4e", 0, 0, 0.4087], ["Bi", "4e", 0, 0, 0.0998], ["Bi", "4e", 0, 0, 0.304], ["Se", "2b", 0, 0, 0.5]]}}, "notes_on_the_results": {"notes": ["Through its 4 Se, Sc1 shares edges with 4 Sc, and corners with 12 Sc (Sc–Se–Sc 90 to 180°). Through its 1 Se, Sc3 shares corners with 5 Sc (Sc–Se–Sc 90 to 180°). That count leaves out Bi.", "The ScSe in the mixture lies 33 meV per atom below a measured form, which is in space group Fm-3m (COD 1537916).", "No lower state came from starting with parallel or opposed spins. The first, coarse run had moments, which died in the relaxation."]}, "run_times": {"relaxation_and_ground_state": ["The learned potential PET-MAD, first guess at the structure, which DFT may not use (10 atoms): 10 s on 4 vCPUs (Intel Xeon).", "Our DFT code, r²SCAN+rVV10 single point, 9 runs: from 7 s (10 atoms, 144 k-points, light settings) to 42 s (20 atoms, 72 k-points, spin-polarised, light settings) on 4 vCPUs, summing to 2.6 min.", "Our DFT code, r²SCAN+rVV10 single point (20 atoms, 100 k-points, spin-polarised, light settings): 21 s on 16 vCPUs (Intel Xeon).", "Our DFT code, r²SCAN+rVV10 relaxation (10 atoms, 243 k-points, spin-polarised, 5 steps): 10 s on 16 vCPUs (AMD EPYC).", "Our DFT code, r²SCAN+rVV10 relaxation (10 atoms, 243 k-points, spin-polarised, 5 steps): 4 s on one H100 GPU.", "Our DFT code, r²SCAN+rVV10 single point with band energies (10 atoms, 200 k-points, bands at 106 k-points): 24 s on 4 vCPUs (Intel Xeon 6975P-C).", "Our DFT code, r²SCAN+rVV10 single point with density of states (10 atoms, 81 k-points, 648-point k-mesh for the density of states): 14 s on 4 vCPUs (Intel Xeon 6975P-C).", "Our DFT code, r²SCAN+rVV10+SOC single point with density of states (10 atoms, 81 k-points, 648-point k-mesh for the density of states): 3 s on one H100 GPU.", "Together these used 22 vCPU-minutes and 8 s of an H100."]}}